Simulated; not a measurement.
{"formula": "Tl5Ca3Cl12", "space_group": "P-62m", "property": "electric field gradients and quadrupole couplings", "method": {"name": "r²SCAN+rVV10", "program": "dft", "known_error": "In our tests on 74 crystals, 83 quadrupole couplings of various elements lay typically 10% from the measured ones, and within 25% four times in five, though small ones can be far off."}, "notes": ["The gradients are for atoms at rest. Vzz is the tensor's principal value of largest size. A coupling is the size of eQVzz/h, for the isotope's tabulated quadrupole moment Q (Stone, IAEA, INDC(NDS)-0833, 2021). A site's number counts its element's sites in the structure's order.", "Spin–orbit coupling is left out, which can move the gradients at and beside Tl. In our tests it moved some heavy elements' by next to nothing, and Bi's in Bi₂Se₃ by over half.", "We haven't compared a gradient at Tl1 and Tl2 with measurement, so the known error doesn't cover it."], "caution": "Some of these results are doubtful; see the notes after them.", "values": {"sites": {"Tl1": {"Vzz_1e21_V_per_m2": -3.23, "asymmetry": 0.0}, "Tl2": {"Vzz_1e21_V_per_m2": 5.64, "asymmetry": 0.42}, "Ca": {"Vzz_1e21_V_per_m2": -0.98, "asymmetry": 0.82, "isotope": "43Ca", "quadrupole_coupling_size_MHz": 0.963, "highest_NQR_line_MHz": 0.192}, "Cl1": {"Vzz_1e21_V_per_m2": -2.0, "asymmetry": 0.77, "Vzz_axis": "at right angles to c", "isotope": "35Cl", "quadrupole_coupling_size_MHz": 3.94, "highest_NQR_line_MHz": 2.16}, "Cl2": {"Vzz_1e21_V_per_m2": -2.76, "asymmetry": 0.61, "Vzz_axis": "at right angles to c", "isotope": "35Cl", "quadrupole_coupling_size_MHz": 5.45, "highest_NQR_line_MHz": 2.89}, "Cl3": {"Vzz_1e21_V_per_m2": -3.43, "asymmetry": 0.9, "Vzz_axis": "at right angles to c (towards a neighbouring Ca)", "isotope": "35Cl", "quadrupole_coupling_size_MHz": 6.77, "highest_NQR_line_MHz": 3.82}}}, "structure": {"cell": {"a": 12.568, "c": 4.122}, "sites": [["Tl", "2c", "1/3", "2/3", 0], ["Tl", "3f", 0.2871, 0, 0], ["Ca", "3g", 0.6716, 0, 0.5], ["Cl", "3f", 0.5315, 0, 0], ["Cl", "3f", 0.8172, 0, 0], ["Cl", "6k", 0.1998, 0.451, 0.5]], "relaxed_in": "r²SCAN+rVV10", "starting_structure": "a calculated one from the Alexandria database"}, "ground_state": {"method": "r²SCAN+rVV10", "program": "dft", "energy_above_hull_meV_per_atom": 42, "magnetic_order": "none"}, "notes_on_the_results": {"notes": ["By Löwdin's projections, Cl1's p orbital along the axis of Vzz holds 1.86 electrons, and the two across it 1.82 each on average; Cl2's p orbital along the axis of Vzz holds 1.87 electrons, and the two across it 1.82 each on average; Cl3's p orbital along the axis of Vzz holds 1.86 electrons, and the two across it 1.78 each on average. These counts move charge from anions to cations, so they compare only between sites with like neighbours, and to about 0.03 electron. In our tests an imbalance of under 0.2 electron followed the gradient poorly.", "At Tl1, Tl2 and Ca, a coarser mesh of k-points may change the gradient by up to a quarter, or by 0.04 × 10²¹ V/m² where it is small.", "Where the asymmetry is near 1, Vzz's sign and axis say little.", "The remaining notes are on the crystal's structure and ground state.", "In our runs, under 1% of the halogen-rich crystals that began from a measured structure were metals without moments. So the real crystal may distort, split its valences or take moments, and have a gap, though HSE06 seldom opened one in such a metal's own structure."]}, "run_times": {"this_property": ["r²SCAN+rVV10 single point with electric field gradients, 2 runs (20 atoms): 22 s (192 k-points) and 33 s (400 k-points) on 16 vCPUs (Intel Xeon).", "r²SCAN+rVV10 single point (20 atoms, 192 k-points): 26 s on 16 vCPUs (Intel Xeon).", "Together these used 22 vCPU-minutes."]}}